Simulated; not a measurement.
{"formula": "NiPtZn", "space_group": "C2/m", "property": "Bader charges", "method": {"name": "r²SCAN, with Bader's analysis of the density", "program": "our DFT code", "known_error": "In our tests on over 100 crystals, our DFT code's and VASP's mean charges of an element differed by 0.01 e in the median, and by about 0.3 e at most, in perchlorates, where our DFT code's match a calculation with all the electrons."}, "notes": ["Sites are numbered by element in the order of the structure's list, and are given only where an element's atoms differ by 0.05 e or more.", "A Bader charge is not an oxidation state: in a salt it's usually smaller, and in an alloy it also counts how the atoms share the space.", "Our own script averages the atoms' charges, and gives any maximum of the density on a bond between two like atoms of a non-metal or metalloid to those atoms.", "Electrons between the atoms, as in an electride, count as an atom's unless the density has a maximum there.", "The values leave out spin–orbit coupling.", "The remaining notes are on the crystal's structure and ground state.", "r²SCAN can give a metal moments that are too large, or that the real one lacks, and can choose the wrong order."], "values": {"mean_charges_e": {"Ni": 0.19, "Pt": -0.74, "Zn": 0.55}, "charges_of_unlike_sites_e": {"Ni1": 0.28, "Ni2": 0.1}, "mean_basin_volumes_Å3": {"Ni": 11.0, "Pt": 17.8, "Zn": 10.3}}, "structure": {"cell": {"a": 8.029, "b": 3.841, "c": 5.221, "beta": 103.66}, "sites": [["Ni", "2a", 0, 0, 0], ["Ni", "2c", 0, 0, 0.5], ["Pt", "4i", 0.3356, 0, 0.1766], ["Zn", "4i", 0.3372, 0, 0.6704]], "relaxed_in": "r²SCAN", "starting_structure": "a calculated one from the Alexandria database"}, "ground_state": {"method": "r²SCAN", "program": "our DFT code", "energy_above_hull_meV_per_atom": 63, "magnetic_order": "ferromagnetic"}, "run_times": {"this_property": ["Our DFT code, r²SCAN single point with Bader charges (6 atoms, 1,296 k-points, spin-polarised): 98 s on 16 vCPUs (Intel Xeon)."]}}